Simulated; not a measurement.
{"formula": "Rb3CaHg2Cl9", "space_group": "P-3m1", "property": "electric field gradients and quadrupole couplings", "method": {"name": "r²SCAN+rVV10", "program": "dft", "known_error": "These runs use's own PAW data, which differ from the ground state's."}, "notes": ["The gradients are for atoms at rest. Vzz is the tensor's principal value of largest size. A coupling is the size of eQVzz/h, for the isotope's tabulated quadrupole moment Q (Stone, IAEA, INDC(NDS)-0833, 2021). A site's number counts its element's sites in the structure's order.", "Spin–orbit coupling is left out, which can move the gradients at and beside Hg. In our tests it moved some heavy elements' by next to nothing, and Bi's in Bi₂Se₃ by over half.", "The remaining notes are on the crystal's structure and ground state.", "The gap of a halide in r²SCAN+rVV10 is typically 25 to 35% too narrow, by our tests."], "values": {"sites": {"Rb1": {"Vzz_1e21_V_per_m2": 0.052, "asymmetry": 0.0, "isotope": "87Rb", "quadrupole_coupling_size_MHz": 0.169, "highest_NQR_line_MHz": 0.084}, "Rb2": {"Vzz_1e21_V_per_m2": -0.018, "asymmetry": 0.0, "isotope": "87Rb", "quadrupole_coupling_size_MHz": 0.057, "highest_NQR_line_MHz": 0.028}, "Ca": {"Vzz_1e21_V_per_m2": 0.029, "asymmetry": 0.0, "isotope": "43Ca", "quadrupole_coupling_size_MHz": 0.028, "highest_NQR_line_MHz": 0.006}, "Hg": {"Vzz_1e21_V_per_m2": 0.0}, "Cl1": {"Vzz_1e21_V_per_m2": 16.0, "asymmetry": 0.01, "isotope": "35Cl", "quadrupole_coupling_size_MHz": 31.6, "highest_NQR_line_MHz": 15.8}, "Cl2": {"Vzz_1e21_V_per_m2": 9.05, "asymmetry": 0.01, "isotope": "35Cl", "quadrupole_coupling_size_MHz": 17.9, "highest_NQR_line_MHz": 8.94}}}, "structure": {"cell": {"a": 7.46, "c": 9.142}, "sites": [["Rb", "1a", 0, 0, 0], ["Rb", "2d", "1/3", "2/3", 0.3266], ["Ca", "1b", 0, 0, 0.5], ["Hg", "2d", "1/3", "2/3", 0.8349], ["Cl", "3e", 0.5, 0, 0], ["Cl", "6i", 0.1676, 0.8324, 0.6687]], "relaxed_in": "r²SCAN+rVV10", "starting_structure": "a calculated one from the Alexandria database"}, "ground_state": {"method": "r²SCAN+rVV10", "program": "dft", "energy_above_hull_meV_per_atom": 43, "magnetic_order": "none"}, "notes_on_the_results": {"notes": ["At Hg, Vzz is under 0.005 in size, and is counted as zero."]}, "run_times": {"this_property": ["r²SCAN+rVV10 single point with electric field gradients (15 atoms, 100 k-points): 34 s on 4 vCPUs (Intel Xeon)."]}}